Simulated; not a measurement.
{"formula": "Bi2O3", "space_group": "P2_1/c", "property": "self-trapping of a carrier as a small polaron", "of": {"carrier": "hole"}, "method": {"name": "r²SCAN supercell at one k-point, searched from several distortions in PBEsol, with the carrier's self-interaction avoided by taking its energy from an orbital of the distorted, neutral cell and its forces from a run with a twentieth of it, and corrected for the cell's size", "program": "VASP 6.6.1, with our DFT code for the permittivities, and pydefect 0.10.1 for the correction", "known_error": "In 34 cases in oxides and halides, of which only three were free holes, it agreed with measurement on whether a carrier traps itself."}, "notes": ["The values leave out spin–orbit coupling.", "The remaining notes are on the crystal's structure and ground state.", "With spin–orbit coupling a gap in r²SCAN is usually too narrow, so it needn't be nearer the real one than the gap without."], "caution": "Some of these results are doubtful; see the notes after them.", "values": {"trapping_energy_eV": null}, "structure": {"cell": {"a": 5.869, "b": 8.224, "c": 7.514, "beta": 112.92}, "sites": [["Bi", "4e", 0.0239, 0.1822, 0.3624], ["Bi", "4e", 0.4588, 0.5418, 0.723], ["O", "4e", 0.2321, 0.5287, 0.991], ["O", "4e", 0.265, 0.5478, 0.373], ["O", "4e", 0.2771, 0.1964, 0.2086]], "relaxed_in": "r²SCAN", "starting_structure": "a measured one from the Crystallography Open Database"}, "ground_state": {"method": "r²SCAN", "program": "our DFT code", "energy_above_hull_meV_per_atom": 0, "magnetic_order": "none"}, "notes_on_the_results": {"notes": ["The supercell has 60 atoms, and its images lie 10.1 Å apart. In that cell, at one mean-value k-point, away from Γ, VASP relaxed six starting distortions with PBEsol, and then with r²SCAN the two lowest that stayed localised. In r²SCAN, at that k-point, the undistorted cell's highest filled orbital is 71% on O and 29% on Bi, counting only what lies within spheres about the atoms. The hole's level is the energy of the highest filled orbital of the distorted, neutral cell.", "The numbers below aren't settled, and the hole may not be trapped at all, since it is spread over many atoms, and bound only by the correction for the cell's size.", "The hole traps itself, and gains 0.26 eV over a free one at the valence-band top. Its level lies 1.01 eV above that edge, and the distortion costs 0.75 eV of that.", "23% of its orbital is on one Bi, with 49% in all on four O nearby. The Bi's 5 bonds to O, of 2.16 to 2.56 Å, shorten by between 0.04 and 0.26 Å.", "These energies already include pydefect's correction for the cell's small size, mostly for the ions' polarisation beyond it. It lowers the hole's energy by 0.27 eV and deepens its level by 0.51 eV, but those parts depend on the supercell, and only the totals belong to the crystal. The correction uses a high-frequency permittivity of 5.5 to 6.3 by axis, and a static permittivity of 22 to 42 by axis.", "Other starting structures left the hole on and around one Bi of another site (one with 5 O neighbours), 0.08 eV higher (too little to tell which is truly lower). A lower state may have been missed, since the starting structures covered two of the three sites of O.", "Hopping barrier: not settled, since at a hop's midpoint the carrier spreads too far for this cell to show whether it is still bound.", "The remaining notes are on the crystal's structure and ground state.", "Without spin–orbit coupling, a wide gap in r²SCAN of an oxide of Bi is typically within about 10% of the measured edge of absorption."]}, "run_times": {"this_property": ["Our DFT code, r²SCAN single point (20 atoms, 36 k-points): 8 s on 4 vCPUs (Intel Xeon).", "Our DFT code, r²SCAN DFPT Γ-point phonons, permittivity and Born charges with their ground state (20 atoms, 48 k-points, 48-point k-mesh for the density and further k-points of its own for the field's response): 55 s on 16 vCPUs (AMD EPYC).", "pydefect, finite-size charge corrections, 10 runs: 3 to 6 s each on 4 vCPUs (AMD EPYC), summing to 39 s."]}}